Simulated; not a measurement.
{"formula": "IrPdPt3", "space_group": "P-1", "property": "Mössbauer parameters", "of": {"nucleus": "193Ir"}, "method": {"name": "r²SCAN", "program": "dft", "known_error": "These runs use's own PAW data, which differ from the ground state's."}, "notes": ["Spin–orbit coupling is left out, which can move the gradients at and beside Ir and Pt. In our tests it moved some heavy elements' by next to nothing, and Bi's in Bi₂Se₃ by over half.", "Where the asymmetry is near 1, the signs and Vzz's axis say little."], "values": {"sites": {"Ir": {"isomer_shift_mm_per_s": -0.41, "quadrupole_splitting_mm_per_s": 0.33, "Vzz_1e21_V_per_m2": 1.85, "asymmetry": 0.98}}}, "structure": {"cell": {"a": 4.777, "b": 4.803, "c": 7.317, "alpha": 109.18, "beta": 102.49, "gamma": 99.55}, "sites": [["Ir", "2i", 0.1409, 0.2952, 0.045], ["Pd", "2i", 0.3465, 0.6967, 0.4475], ["Pt", "2i", 0.0462, 0.1002, 0.3467], ["Pt", "2i", 0.2552, 0.4967, 0.7518], ["Pt", "2i", 0.4429, 0.8979, 0.1469]], "relaxed_in": "r²SCAN", "starting_structure": "a calculated one from the Alexandria database"}, "ground_state": {"method": "r²SCAN", "program": "dft", "energy_above_hull_meV_per_atom": 49, "magnetic_order": "none"}, "notes_on_the_results": {"notes": ["The parameters are for atoms at rest. Velocities are for the γ ray of 73 keV. The splitting has the sign of eQVzz, for the ground level's tabulated quadrupole moment Q of +751 mb (Stone, IAEA, INDC(NDS)-0833, 2021).", "At Ir the asymmetry is so near 1 that the quadrupole splitting and Vzz have no sign.", "By Löwdin's projections in the DFT code, Ir's d orbitals hold 7.86 electrons, and dxy + dx²−y² − (dxz + dyz)/2 − dz² is +0.03, with z along the axis of Vzz. These counts move charge from anions to cations, so they compare only between sites with like neighbours, and to about 0.03 electron. A positive imbalance makes Vzz more positive, but uneven p orbitals, which aren't counted, often outweigh it.", "The isomer shift is against Ir metal, from the density at the nucleus by a straight line that is fitted to the measured shifts of 7 sites. So few sites make the known error itself unsure, and five of them are complex ions, which we calculated in salts of our own choice."]}, "run_times": {"this_property": ["r²SCAN single point with electric field gradients (10 atoms, 3,179 k-points): 2.5 min on 16 vCPUs (Intel Xeon).", "r²SCAN single point with electric field gradients on a coarser k-mesh as a check (10 atoms, 1,352 k-points): 60 s on 16 vCPUs (Intel Xeon).", "r²SCAN single point (10 atoms, 624 k-points): 33 s on 16 vCPUs (AMD EPYC).", "Together these used 64 vCPU-minutes."]}}